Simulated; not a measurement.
{"series": "cyclo[CH(O)CH2CH2CHCHCH2CH2CH]* → cod* + O* (cod is 1,5-cyclooctadiene, C8H12), on the clean faces of conductors", "what_changes": "the face", "about": "These values are gathered from the members' own records, and the series may have further members that aren't given here. A pair of members is compared in the methods that have both. The methods disagree on it if two put it in opposite orders, each by more than any stated margin, and it's otherwise too close to tell if one is within that margin. Signs are counted likewise. A percentage is null where the mean size is within the margin. Agreement between methods doesn't show that they're right.", "quantities": [{"quantity": "the reaction's energy, in eV", "methods_and_checks": ["Plane-wave PAW DFT. rev-vdW-DF2 made the structures and vibrations, from starts that learned potentials proposed, and r²SCAN+rVV10, optB88-vdW and RPBE are single points on those structures. optB88-vdW is close kin to rev-vdW-DF2, so their agreement shows little, and RPBE has no dispersion, so it binds large fragments too weakly. A star marks what is adsorbed. Each fragment is alone in its cell on a clean face, where a film that grows is crowded and rough. Energies are electronic, with no zero-point energy unless they say so. Against 9 binding energies of H, O and small molecules on Ru, Rh and Ir, derived from measurements, the mean absolute error was 0.33 eV (29% of the mean size) in rev-vdW-DF2, 0.49 (43%) in r²SCAN+rVV10, 0.33 (29%) in optB88-vdW and 0.29 (25%) in RPBE. In rev-vdW-DF2, all of them were too strong. RPBE's error is mostly that of NH₃ and two alkanes, which it binds too weakly or not at all. In rev-vdW-DF2, 7 differences between them of over 0.2 eV (0.61 on average) were 25% off, and 100% had the right sign. So rev-vdW-DF2 missed our pass mark (0.2 eV and 25%, with differences under 50% off and 85% right in sign). Trends between faces are barely tested. No measured case had a halogen, a precursor or a large ligand, or was on Mo or a compound."], "members": [{"member": "Cu(111)", "rev-vdW-DF2": -0.02, "r²SCAN+rVV10": -0.05, "optB88-vdW": -0.1, "RPBE": -0.04}, {"member": "Ir(100)", "rev-vdW-DF2": -0.53, "r²SCAN+rVV10": -0.4, "optB88-vdW": -0.61, "RPBE": -0.72}, {"member": "Ir(111)", "rev-vdW-DF2": -0.23, "r²SCAN+rVV10": -0.24, "optB88-vdW": -0.26, "RPBE": -0.31}, {"member": "Ir(211)", "rev-vdW-DF2": -0.9, "r²SCAN+rVV10": -1.03, "optB88-vdW": -0.93, "RPBE": -1.04}, {"member": "Pt(111)", "rev-vdW-DF2": -0.25, "r²SCAN+rVV10": -0.37, "optB88-vdW": -0.24, "RPBE": -0.23}, {"member": "Rh(100)", "rev-vdW-DF2": -0.33, "r²SCAN+rVV10": -0.28, "optB88-vdW": -0.4, "RPBE": -0.4}, {"member": "Rh(111)", "rev-vdW-DF2": -0.59, "r²SCAN+rVV10": -0.66, "optB88-vdW": -0.53, "RPBE": -0.54}, {"member": "Rh(211)", "rev-vdW-DF2": -0.75, "r²SCAN+rVV10": -0.75, "optB88-vdW": -0.83, "RPBE": -0.93}, {"member": "Ru(0001)", "rev-vdW-DF2": -1.0, "r²SCAN+rVV10": -1.11, "optB88-vdW": -0.93, "RPBE": -0.89}], "agreement": {"margin": 0.05, "all methods but RPBE": {"on_each_member's_sign": {"agree": 8, "disagree": 0, "too_close_to_tell": 1}, "on_each_pair's_order": {"agree": 30, "disagree": 2, "too_close_to_tell": 4}}, "all methods": {"on_each_member's_sign": {"agree": 8, "disagree": 0, "too_close_to_tell": 1}, "on_each_pair's_order": {"agree": 29, "disagree": 4, "too_close_to_tell": 3}}, "r²SCAN+rVV10 against rev-vdW-DF2": {"on_each_member's_sign": {"agree": 8, "disagree": 0, "too_close_to_tell": 1}, "on_each_pair's_order": {"agree": 32, "disagree": 1, "too_close_to_tell": 3}, "mean_difference": -0.0322, "mean_absolute_difference_as_percent_of_the_mean_size": 14.1, "mean_absolute_difference_in_changes_between_members_as_percent_of_their_mean_size": 25.5}, "optB88-vdW against rev-vdW-DF2": {"on_each_member's_sign": {"agree": 8, "disagree": 0, "too_close_to_tell": 1}, "on_each_pair's_order": {"agree": 33, "disagree": 1, "too_close_to_tell": 2}, "mean_difference": -0.0256, "mean_absolute_difference_as_percent_of_the_mean_size": 11.1, "mean_absolute_difference_in_changes_between_members_as_percent_of_their_mean_size": 17.2}, "RPBE against rev-vdW-DF2": {"on_each_member's_sign": {"agree": 8, "disagree": 0, "too_close_to_tell": 1}, "on_each_pair's_order": {"agree": 32, "disagree": 2, "too_close_to_tell": 2}, "mean_difference": -0.0556, "mean_absolute_difference_as_percent_of_the_mean_size": 18.7, "mean_absolute_difference_in_changes_between_members_as_percent_of_their_mean_size": 31.6}}}, {"quantity": "the barrier, as the rise from the reactants to the highest of them, the top and the products, in eV", "methods_and_checks": ["Plane-wave PAW DFT. rev-vdW-DF2 made the structures and vibrations, from starts that learned potentials proposed, and r²SCAN+rVV10, optB88-vdW and RPBE are single points on those structures. optB88-vdW is close kin to rev-vdW-DF2, so their agreement shows little, and RPBE has no dispersion, so it binds large fragments too weakly. A star marks what is adsorbed. Each fragment is alone in its cell on a clean face, where a film that grows is crowded and rough. Energies are electronic, with no zero-point energy unless they say so. Against 15 barriers of small molecules on Ru, Rh, Ir and NiAl, derived from measurements (three are those of functionals that match molecular beams, one of them RPBE), the mean absolute error was 0.41 eV (46% of the mean size) in rev-vdW-DF2, 0.50 (55%) in r²SCAN+rVV10, 0.35 (39%) in optB88-vdW and 0.16 (18%) in RPBE. On average rev-vdW-DF2 put the 7 from the gas 0.56 eV (77%) too low, the 5 splittings on the surface 0.29 eV (31%) too low and the 3 recombinations 0.28 eV (22%) too high. In rev-vdW-DF2, 29 differences between them of over 0.2 eV (0.87 on average) were 58% off, and 86% had the right sign. So rev-vdW-DF2 missed our pass mark (0.2 eV and 25%, with differences under 50% off and 85% right in sign). RPBE met it. Trends between faces are barely tested. No measured case had a halogen, a precursor or a large ligand, or was on Mo or a silicide."], "members": [{"member": "Cu(111)", "rev-vdW-DF2": 0.75, "r²SCAN+rVV10": 0.74, "optB88-vdW": 0.7, "RPBE": 1.11}, {"member": "Ir(100)", "rev-vdW-DF2": 0.73, "r²SCAN+rVV10": 0.92, "optB88-vdW": 0.64, "RPBE": 0.67}, {"member": "Ir(111)", "rev-vdW-DF2": 0.99, "r²SCAN+rVV10": 1.07, "optB88-vdW": 0.91, "RPBE": 0.94}, {"member": "Ir(211)", "rev-vdW-DF2": 1.0, "r²SCAN+rVV10": 0.99, "optB88-vdW": 0.95, "RPBE": 0.97}, {"member": "Pt(111)", "rev-vdW-DF2": 0.99, "r²SCAN+rVV10": 1.0, "optB88-vdW": 0.97, "RPBE": 1.05}, {"member": "Rh(100)", "rev-vdW-DF2": 0.85, "r²SCAN+rVV10": 1.0, "optB88-vdW": 0.77, "RPBE": 0.82}, {"member": "Rh(111)", "rev-vdW-DF2": 0.76, "r²SCAN+rVV10": 0.85, "optB88-vdW": 0.77, "RPBE": 0.87}, {"member": "Rh(211)", "rev-vdW-DF2": 0.8, "r²SCAN+rVV10": 0.87, "optB88-vdW": 0.7, "RPBE": 0.77}, {"member": "Ru(0001)", "rev-vdW-DF2": 0.7, "r²SCAN+rVV10": 0.82, "optB88-vdW": 0.57, "RPBE": 0.74}], "agreement": {"margin": 0.05, "all methods but RPBE": {"on_each_member's_sign": {"agree": 9, "disagree": 0}, "on_each_pair's_order": {"agree": 19, "disagree": 4, "too_close_to_tell": 13}}, "all methods": {"on_each_member's_sign": {"agree": 9, "disagree": 0}, "on_each_pair's_order": {"agree": 15, "disagree": 11, "too_close_to_tell": 10}}, "r²SCAN+rVV10 against rev-vdW-DF2": {"on_each_member's_sign": {"agree": 9, "disagree": 0}, "on_each_pair's_order": {"agree": 20, "disagree": 0, "too_close_to_tell": 16}, "mean_difference": 0.0767, "mean_absolute_difference_as_percent_of_the_mean_size": 9.6, "mean_absolute_difference_in_changes_between_members_as_percent_of_their_mean_size": 59.6}, "optB88-vdW against rev-vdW-DF2": {"on_each_member's_sign": {"agree": 9, "disagree": 0}, "on_each_pair's_order": {"agree": 24, "disagree": 0, "too_close_to_tell": 12}, "mean_difference": -0.0656, "mean_absolute_difference_as_percent_of_the_mean_size": 8.1, "mean_absolute_difference_in_changes_between_members_as_percent_of_their_mean_size": 35.7}, "RPBE against rev-vdW-DF2": {"on_each_member's_sign": {"agree": 9, "disagree": 0}, "on_each_pair's_order": {"agree": 19, "disagree": 4, "too_close_to_tell": 13}, "mean_difference": 0.0411, "mean_absolute_difference_as_percent_of_the_mean_size": 10.2, "mean_absolute_difference_in_changes_between_members_as_percent_of_their_mean_size": 94.5}}}]}